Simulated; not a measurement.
{"formula": "K2OsO2(OH)4", "space_group": "I4/mmm", "property": "refractive index and optical absorption", "method": {"name": "r²SCAN by independent particles, moved to HSE06's gap, without excitons, local fields, phonons or spin–orbit coupling", "program": "dft"}, "notes": ["The onsets share the error of HSE06's gap. In our tests on 13 compounds of Ru, Rh or Os without moments, to which it gave under 2.3 eV, HSE06's gap was always wider than the measured one, by 0.35 eV on average.", "Coordinates of k are in the reciprocal axes of the conventional cell."], "caution": "Some of these results are doubtful; see the notes after them.", "values": {"refractive_index_at_long_wavelengths": 2.02, "electronic_permittivity": 4.08, "refractive_index_at_589_nm": 2.25, "refractive_index_at_589_nm_by_polarisation": {"across c": 2.13, "along c": 2.46}, "birefringence_at_long_wavelengths": 0.488, "birefringence_at_589_nm": 0.331, "abbe_number": null, "onset_of_direct_absorption_at_1_per_μm_eV": 1.82, "onset_above_band_gap_eV": 0.03, "onset_of_direct_absorption_at_10_per_μm_eV": 2.13, "direct_absorption_at_589_nm_per_μm": 8.1, "efficiency_of_an_ideal_solar_cell_0.5_μm_thick_by_direct_absorption_percent": 20.6}, "structure": {"cell": {"a": 6.366, "c": 6.841}, "sites": [["K", "4d", 0, 0.5, 0.25], ["Os", "2a", 0, 0, 0], ["O", "4e", 0, 0, 0.2594], ["O", "8h", 0.2198, 0.2198, 0], ["H", "8h", 0.3261, 0.3261, 0]], "relaxed_in": "r²SCAN", "starting_structure": "a calculated one from the Materials Project"}, "ground_state": {"method": "r²SCAN", "program": "dft", "energy_above_hull_meV_per_atom": 250, "magnetic_order": "none"}, "notes_on_the_results": {"notes": ["The shift to HSE06's gap, of 1.32 eV, is probably set by d or f levels. It would then be false for the other transitions, and this spectrum far from the real one.", "Every transition is moved up by 1.32 eV, which makes the least direct gap 1.79 eV, as in HSE06. That is also its band gap.", "The transition across r²SCAN's least direct gap, at the zone-boundary point k = (0.5, 0.5, 0), is forbidden or nearly so: its Kane energy 2|p|²/m is under 0.01 eV. No transition at that point up to 3.0 eV higher has a mean Kane energy of 1 eV.", "The polarisations' onsets lie close together: their spread, from where one reaches 1 per μm to where all do, is 0.01 eV.", "Up to 9 eV, the mean ε₂, smoothed by 0.1 eV, has peaks of 1.6 at 2.1 eV, 7.2 at 4.5 eV, 5.0 at 5.1 eV and 0.98 at 7.3 eV.", "Light of 589 nm lies above the direct gap, so the index there is the real part of a complex one, which we haven't tested and which can change fast with the wavelength. The mean index doesn't rise from 656 nm to 486, where it is 2.31 and 1.94, so it has no Abbe number.", "Sunlight (AM1.5G) offers 19.9 mA/cm² above the band gap of 1.79 eV, of which a film 500 nm thick on a mirror, with no reflection at its front, absorbs 15.1. With only the radiative loss of a perfect absorber with that gap, a film's efficiency would be 20.6%. That is as uncertain as the absorption near the edge.", "The shift exceeds the gap that it corrects, so the strength of the absorption near the edge is uncertain. If p, d or f levels of Os form a band edge, spin–orbit coupling mixes them, which can brighten a weak or forbidden transition, though not one that parity forbids.", "Spin–orbit coupling, which is left out, widens the least direct gap by 0.18 eV, and may move the onsets by as much.", "The remaining notes are on the crystal's structure and ground state.", "In r²SCAN, a gap as narrow as this crystal's is often half the real one, or less."], "on_the_method": {"known_error": "In our test on pyrite, in which so large a shift was set by d levels, this method put the edge of absorption over 1 eV too high."}}, "run_times": {"this_property": ["HSE06 single point with band energies (13 atoms, 5×5×5 k-mesh, bands at 4 k-points): 18 s on 16 vCPUs (AMD EPYC).", "r²SCAN single point with independent-particle optics (13 atoms, 256 k-points, 76 bands, k·p interpolation between the k-points): 34 s on 4 vCPUs (AMD EPYC).", "r²SCAN single point with independent-particle optics (13 atoms, 256 k-points, 1 k-point for the optics, 21 empty bands): 13 s on 4 vCPUs (AMD EPYC).", "Together these used 7.9 vCPU-minutes."]}}